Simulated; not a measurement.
{"formula": "GeI2", "space_group": "P-3m1", "property": "electronic permittivity and Born charges", "method": {"name": "HSE06 perturbation theory, with the ions held, on the structure from r²SCAN+rVV10", "program": "dft", "known_error": "In our tests of HSE06 on 19 crystals without moments, the electronic permittivity was typically 2% from the measured one, and at worst 35% too low."}, "notes": ["The indices and the reflectance, at normal incidence, hold well below the gap and above the vibrations, and the polarisability is by Clausius and Mossotti's relation. A single permittivity is a mean over directions, and the single index and the reflectance follow from the mean electronic permittivity. The principal indices are listed lowest first, and the birefringence is their spread.", "Tensors have x along a and y in the plane of a and b, and a Born tensor is that of the atom at its site's listed position, with a row for each direction of the field.", "The structure's stability wasn't tested in HSE06.", "The values leave out spin–orbit coupling.", "The remaining notes are on the crystal's structure and ground state.", "The gap of a halide in r²SCAN+rVV10 is typically 25 to 35% too narrow, by our tests.", "With spin–orbit coupling a gap in r²SCAN+rVV10 is usually too narrow, so it needn't be nearer the real one than the gap without."], "structure": {"cell": {"a": 4.223, "c": 6.895}, "sites": [["Ge", "1a", 0, 0, 0], ["I", "2d", "1/3", "2/3", 0.2534]], "relaxed_in": "r²SCAN+rVV10", "starting_structure": "a calculated one from the Materials Cloud three-dimensional crystals database, as copied in the data set Massive Atomic Diversity"}, "values": {"electronic_permittivity": 7.04, "refractive_index": 2.65, "principal_refractive_indices": [2.269, 2.826, 2.826], "birefringence": 0.557, "reflectance_below_the_gap": 0.205, "electronic_polarisability_Å3_per_formula_unit": 17.0, "electronic_permittivity_tensor": [[7.98, 0, 0], [0, 7.98, 0], [0, 0, 5.15]], "born_charges_e": [{"site": "Ge", "mean": 3.76, "tensor": [[4.78, 0, 0], [0, 4.78, 0], [0, 0, 1.73]]}, {"site": "I", "mean": -1.88, "tensor": [[-2.39, 0, 0], [0, -2.39, 0], [0, 0, -0.86]]}]}, "ground_state": {"method": "r²SCAN+rVV10", "program": "dft", "energy_above_hull_meV_per_atom": 0, "magnetic_order": "none"}, "run_times": {"this_property": ["HSE06 single point (3 atoms, 75 k-points): 5 s on 16 vCPUs (AMD EPYC).", "HSE06 DFPT permittivity and Born charges with their ground state (3 atoms, 75 k-points, further k-points of its own for the field's response): 53 s on 16 vCPUs (Intel Xeon).", "Together these used 15 vCPU-minutes."]}}